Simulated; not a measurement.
{"formula": "TmAsS", "space_group": "Pnma", "property": "Raman spectrum", "method": {"name": "harmonic modes at Γ, from force constants by perturbation theory in r²SCAN", "program": "Our DFT code, with our own scripts for the modes and their symmetries", "known_error": "In our tests on 8 metals, half of 23 measured Raman lines were met within 2.1%, but three were 13 to 15% off."}, "notes": ["Only a few kinds of bond are examined in naming a mode's motion, so it may also stretch others.", "The lines' areas aren't calculated.", "The k-points can move a metal's low modes far: in our tests a denser mesh raised one by half in one metal, and made a large imaginary one real in another.", "Our tests of these vibrations against measurement had no crystal with a partly filled 4f shell in the core.", "The remaining notes are on the crystal's structure and ground state.", "Tm is calculated as trivalent, with its 4f electrons held in the core, so their moment and levels are left out. Its PAW file is pslibrary's, regenerated with an added f projector that was set by agreement with VASP.", "Tm's empty 4f level may really lie below the conduction band, and narrow the gap."], "caution": "Some of these results are doubtful; see the notes after them.", "structure": {"cell": {"a": 16.728, "b": 3.768, "c": 3.791}, "sites": [["Tm", "4c", 0.1457, 0.25, 0.2365], ["As", "4c", 0.001, 0.25, 0.7227], ["S", "4c", 0.3127, 0.25, 0.2388]], "relaxed_in": "r²SCAN", "starting_structure": "a calculated one from the Materials Project"}, "values": {"lines_allowed_by_symmetry": 18, "strongest_line_cm-1": null, "strongest_line_percent_of_area": null, "strongest_line_efficiency_1e-9_per_cm_per_sr": null, "total_efficiency_1e-9_per_cm_per_sr": null, "lines": [{"frequency_cm-1": 41, "symmetry": "B3g", "kinetic_energy_and_motion": "Tm 80%"}, {"frequency_cm-1": 44, "symmetry": "Ag", "kinetic_energy_and_motion": "Tm 84%, S 15%"}, {"frequency_cm-1": 62, "symmetry": "B1g", "kinetic_energy_and_motion": "Tm 64%, As 33%; stretches As–As"}, {"frequency_cm-1": 73, "symmetry": "B2g", "kinetic_energy_and_motion": "Tm 94%"}, {"frequency_cm-1": 80, "symmetry": "B3g", "kinetic_energy_and_motion": "As 92%; stretches As–As"}, {"frequency_cm-1": 90, "symmetry": "B2g", "kinetic_energy_and_motion": "Tm 86%"}, {"frequency_cm-1": 90, "symmetry": "B1g", "kinetic_energy_and_motion": "As 67%, Tm 31%; stretches As–As"}, {"frequency_cm-1": 129, "symmetry": "Ag", "kinetic_energy_and_motion": "Tm 57%, As 42%"}, {"frequency_cm-1": 129, "symmetry": "B2g", "kinetic_energy_and_motion": "As 97%"}, {"frequency_cm-1": 131, "symmetry": "Ag", "kinetic_energy_and_motion": "As 57%, Tm 43%"}, {"frequency_cm-1": 185, "symmetry": "B2g", "kinetic_energy_and_motion": "As 99%; stretches As–As"}, {"frequency_cm-1": 187, "symmetry": "Ag", "kinetic_energy_and_motion": "As 97%; stretches As–As"}, {"frequency_cm-1": 218, "symmetry": "Ag", "kinetic_energy_and_motion": "S 82%, Tm 15%"}, {"frequency_cm-1": 219, "symmetry": "B3g", "kinetic_energy_and_motion": "S 85%"}, {"frequency_cm-1": 268, "symmetry": "B1g", "kinetic_energy_and_motion": "S 95%"}, {"frequency_cm-1": 269, "symmetry": "B2g", "kinetic_energy_and_motion": "S 95%"}, {"frequency_cm-1": 273, "symmetry": "Ag", "kinetic_energy_and_motion": "S 100%"}, {"frequency_cm-1": 276, "symmetry": "B2g", "kinetic_energy_and_motion": "S 87%"}], "optical_modes_by_where_symmetry_allows_them": {"Raman": "6Ag + 3B1g + 6B2g + 3B3g", "infrared": "5B1u + 2B2u + 5B3u", "neither Raman nor infrared": "3Au"}}, "ground_state": {"method": "r²SCAN", "program": "our DFT code", "energy_above_hull_meV_per_atom": 0, "magnetic_order_without_4f_moments": "none"}, "notes_on_the_results": {"notes": ["In r²SCAN the crystal has no gap, so any laser would be in resonance.", "A separate calculation of its harmonic spectrum, by frozen waves, found no imaginary mode at its own wavevectors.", "The remaining notes are on the crystal's structure and ground state.", "The ground state's bands, in r²SCAN, touch or overlap only slightly, and that functional can close a real gap."]}, "run_times": {"this_property": ["Our DFT code, r²SCAN DFPT Γ-point phonons with their ground state (12 atoms, 392 k-points): 10 min on 16 vCPUs (AMD EPYC)."]}}